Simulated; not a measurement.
{"material": "amorphous Ta₀.₉Be₀.₁O₂.₃₅ on monolayer MoS₂", "family": "amorphous insulators on monolayer channels", "design": {"channel": "MoS2", "host": "Ta", "guest": "Be", "share": 0.1, "nitrogen": 0}, "what": "one periodic stack of amorphous Ta₀.₉Be₀.₁O₂.₃₅ and monolayer MoS₂, with two interfaces", "formula": "Be3Mo12Ta30H8O82S24", "method": "A stack is periodic, with one perfect trigonal prismatic sheet of 12 formula units between the two faces of a film of the insulator. The film was melted and quenched alone by the learned potential PET-MAD, with every mass set to 25 u, and four hydrogens on each face, which extra anions balance (two H₂O in an oxide). Restraints kept it within 21 Å, the anions apart, and each hydrogen on an anion near its face. That potential, with D3's dispersion, laid the sheet on the film and set the stack's height. Then r²SCAN+rVV10 relaxed its atoms for up to about eight steps at Γ, and r²SCAN at one other k-point lined up the sheet and the film's middle by the potentials at their atoms. The insulator's edges are medians over 6 cells of the glass alone, which PET-MAD quenched and r²SCAN relaxed. They are from PBE0 with 1/ε∞ of exact exchange, in one snapshot of PET-MAD's zero-point and 300 K vibrations. The sheet is cut from the 2H crystal, as r²SCAN+rVV10 relaxes that. Its edges are the free sheet's in HSE06, each moved as spin–orbit coupling moves r²SCAN's. The code is our DFT code, but for the crystal, the spin–orbit shifts and the glass's ε∞, which are VASP's.", "check_against_measurements": {"summary": "This method failed its check, against 20 barriers for holes by photoemission on MoS₂ and WS₂ of one or more layers. A change of insulator was 1.31 eV off (root mean square), where 0.5 was allowed and predicting no change gives 1.28. The values were 1.0 eV off, and the worst, one each of TiO₂ and ZnO, 2.5 eV. Three changes of channel on silica were 0.95 eV off, against 0.57. Six conduction edges by internal photoemission were from 0.4 eV too low to 1.4 eV too high. These figures are from before hydrogen was tethered to the anions in the melt. The channel's gap, which the barrier for electrons subtracts, is unchecked, as are the density, the permittivity and the bonds.", "properties": {}}, "caveats": ["The barriers rest on the dipoles of the film's faces, which the potential and the assumed amount of hydrogen set, and the standard errors leave that out. The potential feels no long-range field, and nothing keeps a film unpolarised. So a stack's barriers are for the film's middle, between faces whose own can differ by 2 eV. An insulator that is grown on a sheet may meet it quite differently, and its screening of the sheet's gap isn't included.", "A stack has a gap if r²SCAN gives it over 0.3 eV at its one k-point. The others are averaged in, and the mean is unsound if they are the majority.", "By our own rule, a cell is partly crystallised if its cations' strongest Bragg peak is over half a perfect crystal's. Glassy ones have 0.15 to 0.4 of it, and some lie between.", "The hybrid's gaps of these glasses can miss those of real films by about 2 eV either way. Silica's is 9.9 eV against a measured 8.9 (Afanas'ev and Stesmans, 2000).", "The quick quench leaves defects in some films, such as molecules of water, or silicon with under four anions."], "this_stack": {"electron_barrier_ev": 0.968, "hole_barrier_ev": 2.408, "r2scan_gap_at_one_k_point_ev": 2.115}, "mean_of_all_stacks": {"electron_barrier_ev": 1.167, "hole_barrier_ev": 2.209, "percent_with_a_gap": 100.0}, "partly_crystallised": false, "strongest_bragg_peak_of_the_cations": 0.207, "closest_pair_across_without_hydrogen": {"atoms": "S–O", "angstrom": 2.85}, "hydrogens_on_no_anion": 0, "oxygens_with_two_or_more_hydrogens": 2, "quench_ps": 14.1, "structure_from_learned_potential": {"lattice_angstrom": [[11.0, 0.0, 0.0], [-5.5, 9.526, 0.0], [0.0, 0.0, 25.852]], "sites_fractional": [["Mo", 0.1638, 0.6697, 0.0549], ["S", 0.8312, 0.3363, 0.9941], ["S", 0.8333, 0.3379, 0.1135], ["Mo", 0.3299, 0.0032, 0.055], ["S", 0.9981, 0.6711, 0.9945], ["S", 0.9972, 0.6691, 0.1149], ["Mo", 0.164, 0.1702, 0.0553], ["S", 0.8298, 0.8384, 0.9967], ["S", 0.8303, 0.8362, 0.1159], ["Mo", 0.3297, 0.503, 0.0551], ["S", 0.9971, 0.1698, 0.9955], ["S", 0.9986, 0.1723, 0.1157], ["Mo", 0.4966, 0.8366, 0.0555], ["S", 0.1646, 0.5041, 0.9946], ["S", 0.1637, 0.5036, 0.115], ["Mo", 0.4951, 0.3348, 0.0543], ["S", 0.1631, 0.003, 0.995], ["S", 0.1639, 0.0036, 0.1154], ["Mo", 0.6626, 0.6693, 0.0554], ["S", 0.3299, 0.3368, 0.995], ["S", 0.3308, 0.3372, 0.1153], ["Mo", 0.8308, 0.0046, 0.0562], ["S", 0.4968, 0.6702, 0.9953], ["S", 0.4961, 0.6695, 0.1155], ["Mo", 0.6636, 0.1702, 0.0548], ["S", 0.3306, 0.8368, 0.9952], ["S", 0.3295, 0.8368, 0.1153], ["Mo", 0.831, 0.5031, 0.0541], ["S", 0.4961, 0.1689, 0.9945], ["S", 0.4964, 0.1701, 0.1148], ["Mo", 0.9975, 0.8365, 0.0554], ["S", 0.6632, 0.5037, 0.9946], ["S", 0.6606, 0.4987, 0.1137], ["Mo", 0.9989, 0.3375, 0.0545], ["S", 0.6643, 0.0029, 0.9954], ["S", 0.6632, 0.0047, 0.1159], ["O", 0.4345, 0.5476, 0.2714], ["Be", 0.5243, 0.3965, 0.7446], ["Ta", 0.4629, 0.4311, 0.4306], ["O", 0.023, 0.0814, 0.6699], ["O", 0.811, 0.0585, 0.3559], ["O", 0.1631, 0.3709, 0.7319], ["O", 0.9098, 0.8531, 0.6091], ["O", 0.3999, 0.8546, 0.627], ["O", 0.5148, 0.9759, 0.4124], ["O", 0.5732, 0.4875, 0.6057], ["O", 0.8897, 0.3153, 0.5615], ["Ta", 0.9521, 0.7578, 0.5535], ["O", 0.7942, 0.6556, 0.6845], ["Ta", 0.4964, 0.6545, 0.336], ["O", 0.3851, 0.2329, 0.4293], ["O", 0.2973, 0.5847, 0.654], ["O", 0.5383, 0.5246, 0.4921], ["Ta", 0.6351, 0.0352, 0.3505], ["Ta", 0.8189, 0.2664, 0.4951], ["O", 0.728, 0.2993, 0.2165], ["O", 0.1184, 0.1333, 0.4331], ["O", 0.8142, 0.8817, 0.4466], ["O", 0.3302, 0.1753, 0.325], ["Ta", 0.0598, 0.1338, 0.8405], ["O", 0.0393, 0.8776, 0.719], ["Ta", 0.1585, 0.474, 0.4068], ["O", 0.551, 0.048, 0.7009], ["O", 0.3124, 0.1491, 0.6819], ["O", 0.4907, 0.2641, 0.7774], ["O", 0.0515, 0.3124, 0.3645], ["O", 0.2851, 0.4285, 0.438], ["O", 0.9173, 0.025, 0.89], ["O", 0.0433, 0.3982, 0.479], ["O", 0.7077, 0.6545, 0.8085], ["O", 0.4876, 0.3392, 0.2407], ["O", 0.7981, 0.3673, 0.6498], ["O", 0.7524, 0.4501, 0.3101], ["O", 0.8926, 0.2237, 0.7108], ["O", 0.5828, 0.3617, 0.6946], ["Ta", 0.4514, 0.1407, 0.7227], ["O", 0.0001, 0.6994, 0.4862], ["O", 0.8914, 0.2276, 0.2666], ["O", 0.2588, 0.6153, 0.7767], ["O", 0.6166, 0.0949, 0.2855], ["O", 0.0562, 0.0219, 0.3481], ["O", 0.6499, 0.475, 0.4044], ["O", 0.9462, 0.7473, 0.3768], ["O", 0.767, 0.7229, 0.5281], ["O", 0.1998, 0.2848, 0.8798], ["Ta", 0.8935, 0.8699, 0.6784], ["O", 0.9836, 0.5305, 0.3869], ["O", 0.8481, 0.7288, 0.8972], ["O", 0.3101, 0.9833, 0.7599], ["Ta", 0.9003, 0.8365, 0.3201], ["Ta", 0.5758, 0.8972, 0.6659], ["O", 0.0552, 0.1954, 0.5318], ["O", 0.9842, 0.7812, 0.2681], ["O", 0.9373, 0.9265, 0.8029], ["Be", 0.7436, 0.1958, 0.2526], ["O", 0.7225, 0.057, 0.6245], ["O", 0.9853, 0.2261, 0.8071], ["Ta", 0.1077, 0.3839, 0.5513], ["O", 0.4783, 0.5086, 0.7556], ["Ta", 0.2134, 0.7113, 0.6221], ["Ta", 0.2321, 0.0912, 0.3872], ["O", 0.3082, 0.4561, 0.5572], ["Ta", 0.6541, 0.7321, 0.4776], ["O", 0.7959, 0.4002, 0.46], ["Ta", 0.6869, 0.4255, 0.2439], ["O", 0.8501, 0.5783, 0.5867], ["Ta", 0.5045, 0.9572, 0.4846], ["O", 0.1143, 0.6614, 0.6879], ["O", 0.2455, 0.9688, 0.2451], ["O", 0.5335, 0.8383, 0.3292], ["O", 0.7904, 0.5993, 0.2124], ["O", 0.7408, 0.8926, 0.6954], ["O", 0.8379, 0.1199, 0.4679], ["O", 0.1214, 0.7994, 0.5931], ["O", 0.2142, 0.9185, 0.4026], ["Be", 0.9902, 0.309, 0.7576], ["O", 0.0728, 0.7411, 0.8042], ["Ta", 0.7777, 0.4209, 0.386], ["O", 0.0604, 0.3212, 0.6228], ["Ta", 0.1851, 0.2194, 0.699], ["Ta", 0.0777, 0.7234, 0.4219], ["O", 0.4342, 0.4353, 0.3529], ["O", 0.1558, 0.5785, 0.5693], ["O", 0.2101, 0.6649, 0.4315], ["Ta", 0.9793, 0.1639, 0.3087], ["O", 0.5493, 0.6538, 0.4098], ["Ta", 0.9752, 0.0525, 0.4798], ["O", 0.4775, 0.7549, 0.7183], ["Ta", 0.4323, 0.5378, 0.6127], ["Ta", 0.0986, 0.6208, 0.7593], ["O", 0.5511, 0.7324, 0.6185], ["Ta", 0.864, 0.2404, 0.6436], ["Ta", 0.7242, 0.4943, 0.6449], ["O", 0.163, 0.1419, 0.7657], ["O", 0.2998, 0.5769, 0.3554], ["O", 0.9657, 0.4426, 0.7681], ["O", 0.9, 0.9813, 0.2765], ["Ta", 0.8078, 0.8381, 0.8611], ["O", 0.5582, 0.8199, 0.5041], ["O", 0.3538, 0.4049, 0.6703], ["O", 0.6232, 0.8089, 0.8722], ["O", 0.0245, 0.9389, 0.516], ["Ta", 0.3604, 0.3515, 0.2879], ["O", 0.6241, 0.1401, 0.5117], ["O", 0.1687, 0.2649, 0.2755], ["O", 0.1729, 0.0297, 0.8496], ["O", 0.7003, 0.2311, 0.3774], ["O", 0.3342, 0.9025, 0.5044], ["O", 0.705, 0.719, 0.3207], ["Ta", 0.3496, 0.5556, 0.7251], ["Ta", 0.1292, 0.9337, 0.7872], ["H", 0.8764, 0.6795, 0.228], ["H", 0.3164, 0.9524, 0.2304], ["H", 0.2921, 0.0403, 0.2715], ["H", 0.0828, 0.8472, 0.2568], ["H", 0.7058, 0.5778, 0.8273], ["H", 0.2717, 0.2747, 0.8971], ["H", 0.5373, 0.7287, 0.8832], ["H", 0.6179, 0.6163, 0.7888]]}, "structure_after_r2scan": {"lattice_angstrom": [[11.0, 0.0, 0.0], [-5.5, 9.526, 0.0], [0.0, 0.0, 25.852]], "sites_fractional": [["Mo", 0.1612, 0.654, 0.0556], ["S", 0.8285, 0.3206, 0.9946], ["S", 0.8304, 0.3211, 0.1144], ["Mo", 0.3273, 0.987, 0.0555], ["S", 0.9948, 0.655, 0.9951], ["S", 0.9945, 0.6531, 0.1159], ["Mo", 0.1606, 0.1533, 0.0561], ["S", 0.8266, 0.8224, 0.9973], ["S", 0.8279, 0.8207, 0.1172], ["Mo", 0.328, 0.4877, 0.0558], ["S", 0.9941, 0.1531, 0.996], ["S", 0.9958, 0.156, 0.1169], ["Mo", 0.4949, 0.8211, 0.0563], ["S", 0.1623, 0.4882, 0.9949], ["S", 0.1615, 0.4876, 0.1161], ["Mo", 0.4935, 0.319, 0.0552], ["S", 0.1598, 0.9867, 0.9952], ["S", 0.161, 0.9869, 0.1163], ["Mo", 0.6608, 0.6537, 0.0567], ["S", 0.327, 0.3199, 0.9955], ["S", 0.3279, 0.3204, 0.1161], ["Mo", 0.8279, 0.9884, 0.0571], ["S", 0.4955, 0.6547, 0.9958], ["S", 0.4939, 0.6537, 0.1168], ["Mo", 0.6614, 0.1541, 0.0554], ["S", 0.3286, 0.8207, 0.9954], ["S", 0.3272, 0.8207, 0.1162], ["Mo", 0.8282, 0.4872, 0.0551], ["S", 0.494, 0.1529, 0.9948], ["S", 0.4942, 0.1534, 0.1158], ["Mo", 0.994, 0.8205, 0.0561], ["S", 0.6608, 0.488, 0.9952], ["S", 0.6584, 0.4823, 0.1154], ["Mo", 0.9961, 0.3213, 0.0552], ["S", 0.6621, 0.9871, 0.9958], ["S", 0.6607, 0.9889, 0.117], ["O", 0.4323, 0.5533, 0.2721], ["Be", 0.5232, 0.4, 0.7434], ["Ta", 0.4644, 0.4357, 0.4311], ["O", 0.0204, 0.0841, 0.669], ["O", 0.8126, 0.0636, 0.3569], ["O", 0.1631, 0.3757, 0.7304], ["O", 0.9117, 0.8588, 0.6083], ["O", 0.4013, 0.8583, 0.6253], ["O", 0.5193, 0.9892, 0.4129], ["O", 0.5723, 0.489, 0.6042], ["O", 0.8907, 0.3203, 0.5612], ["Ta", 0.9537, 0.7643, 0.5531], ["O", 0.7918, 0.6592, 0.6827], ["Ta", 0.4975, 0.6604, 0.3361], ["O", 0.3842, 0.2372, 0.4316], ["O", 0.2991, 0.5887, 0.6528], ["O", 0.5381, 0.5313, 0.4924], ["Ta", 0.638, 0.0431, 0.351], ["Ta", 0.8197, 0.2745, 0.4947], ["O", 0.7304, 0.3066, 0.2173], ["O", 0.1175, 0.1439, 0.4326], ["O", 0.8151, 0.8868, 0.4445], ["O", 0.3291, 0.1816, 0.3274], ["Ta", 0.0533, 0.1351, 0.8397], ["O", 0.0358, 0.8789, 0.7188], ["Ta", 0.1591, 0.478, 0.4065], ["O", 0.5503, 0.0507, 0.6995], ["O", 0.312, 0.1554, 0.6802], ["O", 0.4855, 0.2661, 0.7759], ["O", 0.0536, 0.3151, 0.3645], ["O", 0.2869, 0.4335, 0.4378], ["O", 0.911, 0.0241, 0.8884], ["O", 0.0442, 0.4005, 0.4784], ["O", 0.7182, 0.6566, 0.8042], ["O", 0.4892, 0.3462, 0.2419], ["O", 0.798, 0.3712, 0.6483], ["O", 0.7553, 0.4606, 0.3095], ["O", 0.8914, 0.2281, 0.7095], ["O", 0.5839, 0.3654, 0.6937], ["Ta", 0.4501, 0.1454, 0.7208], ["O", 0.0048, 0.7048, 0.487], ["O", 0.8912, 0.2304, 0.2673], ["O", 0.2589, 0.6195, 0.7751], ["O", 0.6162, 0.1015, 0.2865], ["O", 0.0542, 0.0199, 0.3501], ["O", 0.6506, 0.4785, 0.405], ["O", 0.9427, 0.7418, 0.3779], ["O", 0.7699, 0.7296, 0.5265], ["O", 0.1931, 0.2874, 0.8786], ["Ta", 0.8928, 0.8739, 0.6779], ["O", 0.9914, 0.5356, 0.3862], ["O", 0.8539, 0.7322, 0.8951], ["O", 0.3079, 0.987, 0.7574], ["Ta", 0.9002, 0.8379, 0.3218], ["Ta", 0.5761, 0.9018, 0.6651], ["O", 0.052, 0.1973, 0.5323], ["O", 0.9862, 0.7845, 0.2705], ["O", 0.9367, 0.9309, 0.8016], ["Be", 0.7439, 0.2029, 0.2534], ["O", 0.7227, 0.06, 0.6227], ["O", 0.9817, 0.229, 0.8055], ["Ta", 0.1086, 0.3877, 0.5509], ["O", 0.4792, 0.5131, 0.7549], ["Ta", 0.2144, 0.7161, 0.621], ["Ta", 0.2315, 0.0966, 0.3891], ["O", 0.308, 0.4583, 0.556], ["Ta", 0.6551, 0.7392, 0.4768], ["O", 0.8037, 0.412, 0.4593], ["Ta", 0.6898, 0.4345, 0.2431], ["O", 0.8513, 0.5846, 0.5858], ["Ta", 0.5104, 0.9686, 0.4853], ["O", 0.1168, 0.667, 0.6865], ["O", 0.2453, 0.9739, 0.2504], ["O", 0.5353, 0.8445, 0.3305], ["O", 0.7932, 0.6084, 0.2116], ["O", 0.7407, 0.8977, 0.695], ["O", 0.8324, 0.1227, 0.4683], ["O", 0.1247, 0.8064, 0.5919], ["O", 0.2146, 0.9238, 0.404], ["Be", 0.9879, 0.3137, 0.7566], ["O", 0.0762, 0.7465, 0.8039], ["Ta", 0.7842, 0.4328, 0.3849], ["O", 0.0615, 0.3242, 0.6224], ["Ta", 0.1829, 0.2233, 0.698], ["Ta", 0.0827, 0.7283, 0.4229], ["O", 0.4368, 0.4421, 0.3531], ["O", 0.1543, 0.5811, 0.5687], ["O", 0.2128, 0.6686, 0.4337], ["Ta", 0.9801, 0.1663, 0.3083], ["O", 0.5497, 0.6588, 0.4101], ["Ta", 0.9734, 0.0581, 0.479], ["O", 0.4785, 0.7596, 0.7171], ["Ta", 0.4332, 0.5422, 0.6114], ["Ta", 0.0992, 0.6259, 0.7582], ["O", 0.5524, 0.7364, 0.6172], ["Ta", 0.8636, 0.2436, 0.6421], ["Ta", 0.7232, 0.4976, 0.6434], ["O", 0.1603, 0.1453, 0.7638], ["O", 0.3002, 0.5832, 0.356], ["O", 0.965, 0.4479, 0.7665], ["O", 0.9013, 0.9832, 0.2776], ["Ta", 0.8057, 0.8355, 0.8598], ["O", 0.5648, 0.8311, 0.5041], ["O", 0.3575, 0.4121, 0.6698], ["O", 0.6173, 0.7944, 0.8706], ["O", 0.0243, 0.9441, 0.514], ["Ta", 0.3614, 0.3572, 0.2881], ["O", 0.6251, 0.1531, 0.5122], ["O", 0.1689, 0.2669, 0.2756], ["O", 0.1715, 0.0358, 0.8482], ["O", 0.71, 0.2437, 0.3761], ["O", 0.3389, 0.909, 0.5046], ["O", 0.7037, 0.7218, 0.3214], ["Ta", 0.351, 0.5601, 0.7243], ["Ta", 0.1289, 0.9372, 0.7869], ["H", 0.8786, 0.6871, 0.2279], ["H", 0.3166, 0.9597, 0.2345], ["H", 0.2923, 0.0482, 0.276], ["H", 0.0857, 0.8529, 0.26], ["H", 0.7204, 0.5821, 0.8234], ["H", 0.2633, 0.2802, 0.8986], ["H", 0.543, 0.727, 0.8922], ["H", 0.6234, 0.6173, 0.7883]]}, "definitions": "The barrier for holes is the channel's valence edge less the insulator's, and that for electrons is the insulator's conduction edge less the channel's. By our own rule, the glass's valence edge passes over one filled level for every 20 anions, which in oxides usually puts it 0.2 to 0.7 eV under the highest, and with nitrogen can put it further. Its conduction edge passes over up to as many empty levels that are spread over fewer than ten atoms.", "run_times": ["r²SCAN and HSE06 on the channel in our DFT code, 2 runs (3 to 12 atoms): 8 to 30 s each on 16 vCPUs (AMD EPYC, Intel Xeon).", "melt, quench and vibrations of the glass with PET-MAD, 6 runs (97 atoms): 1,395 to 1,918 s each on 4 vCPUs (AMD EPYC).", "r²SCAN relaxation of the glass in our DFT code, 6 runs (97 atoms): 263 to 558 s each on 16 vCPUs (AMD EPYC, Intel Xeon).", "levels of the glass in our DFT code, once with HSE06 and twice with dielectric-dependent PBE0, 6 runs (97 atoms): 185 to 330 s each on 16 vCPUs (AMD EPYC).", "melt and quench of the film with PET-MAD, 16 runs (123 atoms): 1,360 to 2,225 s each on 4 vCPUs (AMD EPYC).", "relaxation of the sheet on the film with PET-MAD and D3, 16 runs (159 atoms): 484 to 1,127 s each on 4 vCPUs (AMD EPYC).", "r²SCAN+rVV10 relaxation of the stack in our DFT code, 16 runs (159 atoms): 62 to 156 s each on 16 vCPUs (AMD EPYC, Intel Xeon)."]}